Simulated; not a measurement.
{"formula": "C10H12Br4N2Pb", "space_group": "C2/m", "property": "band gap", "method": {"name": "HSE06, without phonons or spin–orbit coupling, but for the values that name the coupling", "program": "dft", "known_error": "In our tests on 150 semiconductors to which it gave 1 to 4 eV, HSE06 missed the measured gap by 0.3 eV on average, and was up to about 1 eV too narrow in ionic ones."}, "notes": ["The change that spin–orbit coupling makes to the gap is from HSE06 made self-consistent with it.", "If this is a halide perovskite, its gap with the coupling is far too narrow: in our tests by 0.5 eV with germanium, and in static cubic cells by 1.1 to 2.1 with tin and 1.5 with lead.", "Coordinates of k are in the reciprocal axes of the conventional cell."], "values": {"band_gap_eV": 1.25, "gap_type": "direct", "valence_top_at": "zone-boundary point k = (0, 1, 0.5)", "conduction_bottom_at": "zone-boundary point k = (0, 1, 0.5)", "least_direct_gap_eV": 1.25, "band_gap_with_spin_orbit_eV": 1.17, "least_direct_gap_with_spin_orbit_eV": 1.17}, "structure": {"cell": {"a": 9.33, "b": 27.819, "c": 6.011, "beta": 102.79}, "sites": [["N", "8j", 0.0896, 0.1531, 0.3546], ["H", "8j", 0.0021, 0.0443, 0.26], ["H", "8j", 0.0737, 0.316, 0.3543], ["H", "8j", 0.1644, 0.0457, 0.4781], ["H", "8j", 0.1564, 0.2395, 0.2111], ["H", "8j", 0.1566, 0.153, 0.2351], ["H", "8j", 0.164, 0.0729, 0.2112], ["Pb", "4g", 0, 0.4212, 0], ["C", "8j", 0.0428, 0.282, 0.4172], ["C", "8j", 0.0479, 0.1112, 0.4222], ["C", "8j", 0.0459, 0.1965, 0.4206], ["C", "8j", 0.0886, 0.2398, 0.3362], ["C", "8j", 0.098, 0.0662, 0.3362], ["Br", "4h", 0, 0.4145, 0.5], ["Br", "4i", 0.2668, 0, 0.9093], ["Br", "8j", 0.2346, 0.3444, 0.0455]], "relaxed_in": "r²SCAN+rVV10", "starting_structure": "a measured one from the Crystallography Open Database"}, "ground_state": {"method": "r²SCAN+rVV10", "program": "dft", "energy_above_hull_meV_per_atom": 160, "band_gap_eV": 0.74, "band_gap_with_spin_orbit_eV": 0.68, "magnetic_order": "none"}, "notes_on_the_results": {"notes": ["The coupling changes the ground state's gap, and its direct gaps on average, by so little that the bands are taken not to be inverted by it."]}, "run_times": {"this_property": ["HSE06 single point with band energies, 2 runs (58 atoms): 48 s (12 k-points, bands at 5 k-points) and 53 s (15 k-points, bands at 6 k-points) on 32 vCPUs (AMD EPYC).", "HSE06 single point with band energies (58 atoms, 6 k-points, bands at 5 k-points): 48 s on 16 vCPUs (AMD EPYC).", "HSE06+SOC single point with band energies (58 atoms, 12 k-points, bands at 3 k-points): 14 min on 8 vCPUs (AMD EPYC).", "Together these used 3.0 vCPU-hours."]}}